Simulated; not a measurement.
{"formula": "Sr4Bi6O19", "space_group": "I23", "property": "band gap", "method": {"name": "HSE06, without phonons or spin–orbit coupling, but for the values that name the coupling", "program": "dft", "known_error": "In our tests on 150 semiconductors to which it gave 1 to 4 eV, HSE06 missed the measured gap by 0.3 eV on average, and was up to about 1 eV too narrow in ionic ones."}, "notes": ["The change that spin–orbit coupling makes to the gap is from HSE06 made self-consistent with it."], "values": {"band_gap_eV": 1.53, "gap_type": "direct", "valence_top_at": "Γ", "conduction_bottom_at": "Γ", "least_direct_gap_eV": 1.53, "band_gap_with_spin_orbit_eV": 1.57, "least_direct_gap_with_spin_orbit_eV": 1.57}, "structure": {"cell": {"a": 9.717}, "sites": [["Sr", "8c", 0.1433, 0.1433, 0.1433], ["Bi", "12e", 0.1665, 0.5, 0], ["O", "2a", 0, 0, 0], ["O", "12d", 0.3574, 0, 0], ["O", "24f", 0.0087, 0.2845, 0.6783]], "relaxed_in": "r²SCAN", "starting_structure": "a calculated one from the Alexandria database"}, "ground_state": {"method": "r²SCAN", "program": "dft", "energy_above_hull_meV_per_atom": 66, "band_gap_eV": 0.72, "band_gap_with_spin_orbit_eV": 0.75, "magnetic_order": "none"}, "notes_on_the_results": {"notes": ["The valence bands are as high at H, to within 0.01 eV.", "The coupling changes the ground state's gap, and its direct gaps on average, by so little that the bands are taken not to be inverted by it."]}, "run_times": {"this_property": ["HSE06 single point (29 atoms, 32 k-points): 44 s on 16 vCPUs (AMD EPYC).", "HSE06 single point with band energies, 2 runs (29 atoms): 28 s (2×2×2 k-mesh, bands at 1 k-point) and 82 s (3×3×3 k-mesh, bands at 3 k-points) on 16 vCPUs (AMD EPYC).", "HSE06+SOC single point with band energies (29 atoms, 3×3×3 k-mesh, bands at 2 k-points): 11 min on 16 vCPUs (AMD EPYC).", "Together these used 3.6 vCPU-hours."]}}